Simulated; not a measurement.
{"formula": "MgZnSe2", "space_group": "P-4m2", "property": "a dopant's or impurity's charge states, levels and formation energy", "of": {"defect": "interstitial P"}, "series": ["Guests between the atoms in MgZnSe2 (P-4m2)", "P between the atoms in different crystals"], "results": {"r²SCAN+rVV10": {"method": {"name": "r²SCAN+rVV10 supercell at one k-point, searched from several starting structures in PBEsol, corrected for its size, and set against HSE06's band edges, with the energies of the states that are stable or nearly so from a larger supercell of 96 atoms", "program": "VASP 6.6.1 for the supercells and the alignment of the band edges, and our DFT code for the host's permittivities, gap in HSE06 and competing phases, with our own scripts for the search, the relaxations and the size correction", "known_error": "As it's run here, against 10 measured levels of interstitials (all in Si or Ge), this method was 0.08 eV off on average, or 7% of the gap (18% at worst), where guessing mid-gap is 27% off. Any that it didn't find in the gap (2) count as at its edge. That passed our mark. The tests of the method as it's run here weren't blind: the calculation, and our rules for which values count, were refined after results on those cases had been seen, though nothing was fitted to them. Formation energies were checked only for 8 interstitial 3d metals in Si, and were 0.43 eV (16%) from measured ones on average, and mostly too low.", "formation_energies": "They are VASP's, all lowered by 0.01 eV, which is our DFT code's difference from it on single points at a charge of 0, each with its own elements. That is because VASP's PAW files here are lighter."}, "values": {"host_band_gap_in_HSE06_eV": 2.94, "stable_charges": [3, 1, 0, -1], "further_charges_may_be_stable": true, "transition_levels": [{"charges": "+3/+1", "above_valence_band_eV": 0.35, "below_conduction_band_eV": 2.59}, {"charges": "+1/0", "above_valence_band_eV": 1.41, "below_conduction_band_eV": 1.54}, {"charges": "0/-1", "above_valence_band_eV": 1.71, "below_conduction_band_eV": 1.23}], "formation_energy_with_fermi_level_at_valence_band_top_eV": {"+5": 1.7, "+4": 1.2, "+3": 0.7, "+2": 1.14, "+1": 1.41, "0": 2.81, "-1": 4.53}, "formation_energy_with_fermi_level_in_mid_gap_eV": 2.81, "growth_for_these_energies": {"favours_the_defect": "most", "chemical_potentials_from_elements_at_0_K_eV": {"P": 0.0}, "in_equilibrium_with": ["elemental P"]}, "unpaired_electrons": {"+3": 0, "+1": 0, "0": 1, "-1": 0}, "capture_of_a_carrier": {"charge_before": 1, "captures": "electron", "zero_phonon_line_eV": 1.54, "relaxation_energy_eV": 1.43, "mean_phonon_energy_meV": null, "huang_rhys_factor": null, "classical_barrier_to_nonradiative_capture_eV": null, "emission_peak_if_radiative_eV": null, "emission_width_at_300_K_eV": null}}, "bader_charges": {"method": "Bader's partition of r²SCAN+rVV10's density in our DFT code, on VASP's structures and spins, in units of e. They are usually much smaller than formal charges.", "by_the_cell's_charge": {"+3": {"guest": 0.36, "nearest_neighbours": [{"element": "Se", "count": 3, "mean_charge": -0.76, "in_the_perfect_crystal": -1.25}]}, "+1": {"guest": -0.13, "nearest_neighbours": [{"element": "Zn", "count": 1, "mean_charge": 0.74, "in_the_perfect_crystal": 0.85}, {"element": "Se", "count": 2, "mean_charge": -0.93, "in_the_perfect_crystal": -1.25}]}, "0": {"guest": -0.57, "nearest_neighbours": [{"element": "Mg", "count": 2, "mean_charge": 1.65, "in_the_perfect_crystal": 1.65}, {"element": "Zn", "count": 1, "mean_charge": 0.77, "in_the_perfect_crystal": 0.85}, {"element": "Se", "count": 1, "mean_charge": -0.79, "in_the_perfect_crystal": -1.25}]}, "−1": {"guest": -1.01, "nearest_neighbours": [{"element": "Mg", "count": 2, "mean_charge": 1.65, "in_the_perfect_crystal": 1.64}, {"element": "Zn", "count": 1, "mean_charge": 0.75, "in_the_perfect_crystal": 0.85}, {"element": "Se", "count": 1, "mean_charge": -0.94, "in_the_perfect_crystal": -1.25}]}}}, "second_code": {"method": "Our DFT code repeated the stable states in r²SCAN+rVV10 as single points on VASP's structures and spins, with its own PAW files and its own energies of the elements. It then searched each for a lower electronic state, with the spin free and the atoms held. The structures, the band edges, any change in a larger supercell and any hydrogen-like estimate are taken from the first calculation, so those aren't checked.", "levels_above_valence_band": {"(+3/+1)": {"VASP_eV": 0.35, "dft_eV": 0.36, "difference_as_percent_of_the_gap": 0.2}, "(+1/0)": {"VASP_eV": 1.41, "dft_eV": 1.44, "difference_as_percent_of_the_gap": 1.1}, "(0/−1)": {"VASP_eV": 1.71, "dft_eV": 1.7, "difference_as_percent_of_the_gap": -0.3}}, "formation_energy_from_the_elements_in_mid_gap": {"VASP_eV": 2.82, "dft_eV": 2.81, "difference_as_percent": -0.2}, "search_by_charge": {"+3": "It found no state more than 0.05 eV lower.", "+1": "It found no state more than 0.05 eV lower.", "0": "It found no state more than 0.05 eV lower.", "−1": "It found no state more than 0.05 eV lower."}}, "g0w0": {"method": "Our DFT code ran G₀W₀ from r²SCAN, without spin–orbit coupling, on the host's own cell, with a k-mesh of 4×4×3, and on the defect's closed shells, with the supercell's 48 sites and one k-point. A closed shell's quasiparticle gives the level with the atoms held, and our own code corrects that for the cell's size, taking its charge as a point. VASP's energy of the relaxation that follows is added where an electron leaves, and subtracted where one arrives. A level that takes several electrons at once is the mean of its steps. These levels weren't converged in the cell's size or checked against measurements, and a d or f level can depend strongly on the functional from which G₀W₀ starts.", "host's_gap_eV": 3.52, "levels": {"(+3/+1)": {"r²SCAN+rVV10's_level_as_percent_of_HSE06's_gap": 12, "G₀W₀'s_level_above_its_valence_band_eV": 0.62, "as_percent_of_its_gap": 18, "steps": [{"from_charge": 3, "to_charge": 2, "G₀W₀'s_level_with_the_atoms_held_eV": 1.85, "r²SCAN+rVV10's_relaxation_energy_eV": 1.1, "change_in_a_larger_supercell_eV": 0.05}, {"from_charge": 1, "to_charge": 2, "G₀W₀'s_level_with_the_atoms_held_eV": 0.02, "r²SCAN+rVV10's_relaxation_energy_eV": 0.45, "change_in_a_larger_supercell_eV": -0.03}]}, "(+1/0)": {"r²SCAN+rVV10's_level_as_percent_of_HSE06's_gap": 48, "G₀W₀'s_level_above_its_valence_band_eV": 1.85, "as_percent_of_its_gap": 53, "steps": [{"from_charge": 1, "to_charge": 0, "G₀W₀'s_level_with_the_atoms_held_eV": 3.33, "r²SCAN+rVV10's_relaxation_energy_eV": 1.43, "change_in_a_larger_supercell_eV": -0.04}]}, "(0/−1)": {"r²SCAN+rVV10's_level_as_percent_of_HSE06's_gap": 58, "G₀W₀'s_level_above_its_valence_band_eV": 2.05, "as_percent_of_its_gap": 58, "steps": [{"from_charge": -1, "to_charge": 0, "G₀W₀'s_level_with_the_atoms_held_eV": 1.66, "r²SCAN+rVV10's_relaxation_energy_eV": 0.46, "change_in_a_larger_supercell_eV": -0.08}]}}}}, "HSE06": {"method": {"name": "HSE06 supercell at one k-point, with the atoms relaxed from where r²SCAN+rVV10 left them after a search in PBEsol, and corrected for its size, with r²SCAN+rVV10's changes of energy in a larger supercell of 96 atoms", "program": "Our DFT code, after the semilocal runs in VASP 6.6.1, with our own scripts for the search, the relaxations and the size correction", "known_error": "As it's run here, against 9 measured levels of interstitials (all in Si or Ge), this method was 0.13 eV off on average, or 12% of the gap (28% at worst), where guessing mid-gap is 26% off. Any that it didn't find in the gap (2) count as at its edge. That missed our pass mark, since it lacked over a fifth of the levels. It gave no value for 1 more. The tests of the method as it's run here weren't blind: the calculation, and our rules for which values count, were refined after results on those cases had been seen, though nothing was fitted to them."}, "values": {"host_band_gap_eV": 2.94, "stable_charges": [3, 1, 0, -1], "transition_levels": [{"charges": "+3/+1", "above_valence_band_eV": 0.42, "below_conduction_band_eV": 2.52}, {"charges": "+1/0", "above_valence_band_eV": 1.54, "below_conduction_band_eV": 1.4}, {"charges": "0/-1", "above_valence_band_eV": 1.69, "below_conduction_band_eV": 1.25}], "capture_of_a_carrier": {"charge_before": 0, "captures": "hole", "zero_phonon_line_eV": 1.54, "relaxation_energy_eV": 1.45, "mean_phonon_energy_meV": null, "huang_rhys_factor": null, "classical_barrier_to_nonradiative_capture_eV": null, "emission_peak_if_radiative_eV": null, "emission_width_at_300_K_eV": null}}}, "DD-RSH-CAM": {"method": {"name": "DD-RSH-CAM supercell at one k-point, with the atoms relaxed from where r²SCAN+rVV10 left them after a search in PBEsol, and corrected for its size, with r²SCAN+rVV10's changes of energy in a larger supercell of 96 atoms", "program": "Our DFT code, after the semilocal runs in VASP 6.6.1, with our own scripts for the search, the relaxations and the size correction", "known_error": "As it's run here, against 9 measured levels of interstitials (all in Si or Ge), this method was 0.23 eV off on average, or 20% of the gap (54% at worst), and mostly too high, where guessing mid-gap is 26% off. Any that it didn't find in the gap (2) count as at its edge. That missed our pass mark, since it lacked over a fifth of the levels. It gave no value for 1 more. The tests of the method as it's run here weren't blind: the calculation, and our rules for which values count, were refined after results on those cases had been seen, though nothing was fitted to them."}, "values": {"host_band_gap_eV": 3.75, "stable_charges": [3, 1, 0, -1], "further_charges_may_be_stable": true, "transition_levels": [{"charges": "+3/+1", "above_valence_band_eV": 0.86, "below_conduction_band_eV": 2.89}, {"charges": "+1/0", "above_valence_band_eV": 1.97, "below_conduction_band_eV": 1.78}, {"charges": "0/-1", "above_valence_band_eV": 2.14, "below_conduction_band_eV": 1.62}], "capture_of_a_carrier": {"charge_before": 0, "captures": "hole", "zero_phonon_line_eV": 1.97, "relaxation_energy_eV": 1.54, "mean_phonon_energy_meV": null, "huang_rhys_factor": null, "classical_barrier_to_nonradiative_capture_eV": null, "emission_peak_if_radiative_eV": null, "emission_width_at_300_K_eV": null}}}}, "agreement": "The functionals r²SCAN+rVV10, HSE06 and DD-RSH-CAM agree that this defect can turn positive (a donor level) or negative (an acceptor level), and that it is stable at a charge of +3, +1, 0 and −1. A level counts here however deep it is, and needn't dope the crystal. Further charges may be stable in r²SCAN+rVV10 and DD-RSH-CAM. Of the levels that can be compared, (+3/+1) differs most: r²SCAN+rVV10, HSE06 and DD-RSH-CAM put it 12%, 14% and 23% of the way up their gaps, and differ by 11% of the gap. These results aren't independent: the hybrids start from r²SCAN+rVV10's structures and spins, or from each other's, and try no other charge, and r²SCAN+rVV10 takes HSE06's band edges.", "formation_energy_from_the_elements_in_mid_gap": {"about": "The guest comes from its element at 0 K, and any atom that it replaces returns to its own, so no compound limits their chemical potentials. The Fermi level is in the middle of HSE06's gap, and each method has its own lowest charge there. The elements have r²SCAN's structures and magnetic orders in each method, but for weak moments and moves worth under 0.05 eV, and any change that r²SCAN found in a larger supercell is added in each. Unless it's noted otherwise, the r²SCAN and rev-vdW-DF2 values are VASP's, shifted by our DFT code's difference from it on single points in r²SCAN. The HSE06 value comes from the same code and supercells as its levels, with no dispersion forces. The rev-vdW-DF2 value comes from single points in VASP on r²SCAN's structures and spins, at each charge within 0.5 eV of the lowest in r²SCAN. HSE06's and rev-vdW-DF2's formation energies haven't been checked against measurements. The charge in mid-gap is 0 in r²SCAN+rVV10, +1 in HSE06, +1 in rev-vdW-DF2.", "r²SCAN+rVV10": {"program": "VASP, shifted towards our DFT code", "charge": 0, "energy_eV": 2.81}, "HSE06": {"program": "our DFT code", "charge": 1, "energy_eV": 2.95, "by_charge_with_fermi_level_at_valence_band_top_eV": {"+3": 0.65, "+1": 1.48, "0": 3.02, "−1": 4.71}}, "rev-vdW-DF2": {"program": "VASP, shifted towards our DFT code", "charge": 1, "energy_eV": 2.76}, "agreement": {"on_the_sign": "they agree", "spread_eV": 0.19, "spread_as_percent_of_the_mean_size": 7}}, "explaining_quantities": {"about": "These are for the first supercell, and the charges that came out stable, except those whose energy is only an estimate. Each functional relaxes from the last one's structure, and stops once it's predicted to gain under 8 meV more (16 in r²SCAN, after its first step), so distances may be a few hundredths of an Å off its own minimum, or still the last one's. One k-point can split bonds that should be equal, by as much as 6% for a soft centre in a narrow gap, and so a splitting of that size doesn't show a real distortion. A guest's move off its site may be false too. Orbitals are Kohn–Sham ones at the supercell's one k-point, which misses the band edges, and count from that functional's own valence-band top with no correction for the cell's charge, so they aren't transition levels. The nearest atoms needn't all be bonded.", "host_band_edges_on_r²SCAN+rVV10's_structure_with_the_mean_potentials_aligned": {"r²SCAN+rVV10": {"valence_band_top_eV": 0.0, "conduction_band_bottom_eV": 2.42}, "HSE06": {"valence_band_top_eV": -0.35, "conduction_band_bottom_eV": 2.6}}, "host_static_permittivity_in_r²SCAN_principal_values": [7.8, 8.1, 8.1], "r²SCAN+rVV10": {"moments_and_shares": "within VASP's atomic spheres", "by_charge": {"+3": {"nearest_atoms_Å": {"Se": [2.29, 2.31, 2.46], "Mg": [2.93]}, "largest_move_of_a_host_atom_Å": 2.68, "the_cell's_moment_μB": 0, "highest_filled_orbital": {"eV": 0.19, "percent_on_the_guest": 14}, "lowest_empty_orbital": {"eV": 1.87, "percent_on_the_guest": 36}}, "+1": {"nearest_atoms_Å": {"Zn": [2.25], "Se": [2.32, 2.33], "Mg": [2.95]}, "largest_move_of_a_host_atom_Å": 1.08, "the_cell's_moment_μB": 0, "highest_filled_orbital": {"eV": 0.36, "percent_on_the_guest": 26}, "lowest_empty_orbital": {"eV": 2.5, "percent_on_the_guest": 36}}, "0": {"nearest_atoms_Å": {"Se": [2.23], "Zn": [2.26], "Mg": [2.63, 2.68]}, "largest_move_of_a_host_atom_Å": 1.13, "the_cell's_moment_μB": 1, "moment_on_the_guest_μB": 0.26, "highest_filled_orbital": {"eV": 0.71, "percent_on_the_guest": 27}, "lowest_empty_orbital": {"eV": 1.4, "percent_on_the_guest": 45}}, "-1": {"nearest_atoms_Å": {"Zn": [2.23], "Se": [2.35], "Mg": [2.51, 2.53]}, "largest_move_of_a_host_atom_Å": 1.17, "the_cell's_moment_μB": 0, "highest_filled_orbital": {"eV": 1.14, "percent_on_the_guest": 40}, "lowest_empty_orbital": {"eV": 3.44, "percent_on_the_guest": 0}}}}, "HSE06": {"moments_and_shares": "Hirshfeld's and Voronoi's, in our DFT code", "by_charge": {"+3": {"nearest_atoms_Å": {"Se": [2.27, 2.27, 2.37], "Mg": [2.94]}, "largest_move_of_a_host_atom_Å": 2.67, "the_cell's_moment_μB": 0, "highest_filled_orbital": {"eV": 0.26, "percent_on_the_guest": 15}, "lowest_empty_orbital": {"eV": 2.72, "percent_on_the_guest": 29}}, "+1": {"nearest_atoms_Å": {"Zn": [2.27], "Se": [2.3, 2.31], "Mg": [2.94]}, "largest_move_of_a_host_atom_Å": 1.1, "the_cell's_moment_μB": 0, "highest_filled_orbital": {"eV": 0.41, "percent_on_the_guest": 28}, "lowest_empty_orbital": {"eV": 3.27, "percent_on_the_guest": 30}}, "0": {"nearest_atoms_Å": {"Se": [2.22], "Zn": [2.29], "Mg": [2.64, 2.68]}, "largest_move_of_a_host_atom_Å": 1.13, "the_cell's_moment_μB": 1, "moment_on_the_guest_μB": 0.49, "highest_filled_orbital": {"eV": 0.76, "percent_on_the_guest": 32}, "lowest_empty_orbital": {"eV": 1.99, "percent_on_the_guest": 46}}, "-1": {"nearest_atoms_Å": {"Zn": [2.25], "Se": [2.34], "Mg": [2.51, 2.52]}, "largest_move_of_a_host_atom_Å": 1.18, "the_cell's_moment_μB": 0, "highest_filled_orbital": {"eV": 1.18, "percent_on_the_guest": 41}, "lowest_empty_orbital": {"eV": 4.03, "percent_on_the_guest": 1}}}}, "DD-RSH-CAM": {"moments_and_shares": "Hirshfeld's and Voronoi's, in our DFT code", "by_charge": {"+3": {"nearest_atoms_Å": {"Se": [2.27, 2.28, 2.37], "Mg": [2.93]}, "largest_move_of_a_host_atom_Å": 2.67, "the_cell's_moment_μB": 0, "highest_filled_orbital": {"eV": 0.28, "percent_on_the_guest": 15}, "lowest_empty_orbital": {"eV": 3.44, "percent_on_the_guest": 29}}, "+1": {"nearest_atoms_Å": {"Se": [2.29, 2.3], "Zn": [2.3], "Mg": [2.94]}, "largest_move_of_a_host_atom_Å": 1.11, "the_cell's_moment_μB": 0, "highest_filled_orbital": {"eV": 0.52, "percent_on_the_guest": 29}, "lowest_empty_orbital": {"eV": 4.04, "percent_on_the_guest": 30}}, "0": {"nearest_atoms_Å": {"Se": [2.21], "Zn": [2.31], "Mg": [2.64, 2.68]}, "largest_move_of_a_host_atom_Å": 1.11, "the_cell's_moment_μB": 1, "moment_on_the_guest_μB": 0.51, "highest_filled_orbital": {"eV": 0.9, "percent_on_the_guest": 34}, "lowest_empty_orbital": {"eV": 2.74, "percent_on_the_guest": 46}}, "-1": {"nearest_atoms_Å": {"Zn": [2.27], "Se": [2.32], "Mg": [2.5, 2.51]}, "largest_move_of_a_host_atom_Å": 1.16, "the_cell's_moment_μB": 0, "highest_filled_orbital": {"eV": 1.32, "percent_on_the_guest": 41}, "lowest_empty_orbital": {"eV": 4.83, "percent_on_the_guest": 1}}}}}, "structure": {"host": {"relaxed_in": "r²SCAN+rVV10", "relaxed_by": "our DFT code", "cell": {"a": 4.081, "c": 5.816}, "sites": [["Mg", "1a", 0, 0, 0], ["Zn", "1c", 0.5, 0.5, 0.5], ["Se", "2g", 0, 0.5, 0.2628]], "starting_structure": "an ordered model of a disordered alloy, made by putting other elements into a structure from the Materials Project or the Crystallography Open Database and relaxing it with the learned potential PET-OMat"}, "defect_in_r²SCAN+rVV10": {"supercell_vectors_Å": [[-4.081, -8.161, -5.816], [4.081, -8.161, 5.816], [-8.161, 4.081, 5.816]], "the_16_nearest_atoms_from_the_guest_by_charge_Å": {"+3": [["Se", 0.11, -1.88, 1.31], ["Se", 0.11, 1.87, 1.34], ["Se", 1.95, 0.02, -1.49], ["Mg", -0.17, 0.01, -2.92], ["Se", -2.51, 0.01, -2.18], ["Zn", -2.14, -1.98, 2.65], ["Mg", -0.08, -3.92, -0.39], ["Mg", -0.11, 3.93, -0.33], ["Zn", -2.12, 1.98, 2.72], ["Zn", 2.19, -2.01, 2.78], ["Zn", 2.22, 1.99, 2.77], ["Mg", -4.19, 0.02, -0.25], ["Mg", 4.24, -0.01, -0.12], ["Zn", 2.05, 2.3, -3.15], ["Zn", 2.1, -2.24, -3.18], ["Se", -2.04, -0.02, 4.06]], "+1": [["Zn", -1.82, 1.15, -0.65], ["Se", -0.91, -2.04, 0.63], ["Se", 1.19, 0.14, -1.99], ["Mg", 1.1, -1.62, 2.2], ["Mg", 0.87, 2.27, 2.08], ["Se", -1.3, 2.92, 0.85], ["Zn", 3.26, 0.33, -0.57], ["Se", 3.14, -1.77, 0.69], ["Se", 0.95, 0.37, 3.76], ["Se", 3.01, 2.39, 0.72], ["Mg", -3.04, -1.66, 2.16], ["Se", -3.4, 0.51, -2.22], ["Zn", -1.03, -3.94, -1.0], ["Mg", 0.92, -1.84, -3.65], ["Mg", 0.92, 2.35, -3.49], ["Se", 1.1, -3.84, -2.13]], "0": [["Se", -0.01, -2.23, -0.1], ["Zn", -0.06, 1.12, -1.97], ["Mg", 2.01, -1.11, 1.28], ["Mg", -2.05, -1.13, 1.29], ["Se", -0.01, 3.11, -0.41], ["Se", -2.08, 0.95, 2.77], ["Se", 2.11, 0.94, 2.76], ["Mg", 2.02, 2.86, 1.08], ["Mg", -2.01, 2.94, 1.16], ["Se", 2.04, 0.92, -3.2], ["Se", -2.1, 0.96, -3.23], ["Zn", -0.03, -3.58, -2.09], ["Se", -3.97, -1.15, -0.41], ["Se", 3.99, -1.11, -0.35], ["Zn", 0.02, 0.92, 4.07], ["Zn", 4.06, 0.9, -1.77]], "-1": [["Zn", 0.0, -0.99, -2.0], ["Se", 0.0, 2.35, -0.1], ["Mg", 1.97, 1.11, 1.1], ["Mg", -1.96, 1.12, 1.14], ["Se", -0.03, -3.05, -0.47], ["Mg", 1.92, -2.62, 1.06], ["Mg", -1.98, -2.72, 1.11], ["Se", 2.13, -0.79, 2.8], ["Se", -2.09, -0.82, 2.83], ["Se", 2.1, -0.87, -3.27], ["Se", -2.05, -0.92, -3.31], ["Zn", 0.04, -0.8, 4.08], ["Se", -3.97, 1.21, -0.48], ["Zn", 0.0, 3.62, -2.09], ["Se", 4.05, 1.24, -0.41], ["Zn", -4.02, -0.84, -1.85]]}}}, "notes": {"on all the methods": ["Charges from +5 to −3 were calculated, in a supercell of 48 atoms whose images lie 10.8 Å apart. There, at one mean-value k-point, away from Γ, VASP relaxed 243 defect structures with PBEsol, and then, with r²SCAN+rVV10, the best at each charge that the defect held. A relaxation stops, often at its first step in the second functional, once it is predicted to gain under 4 meV more in the first or 8 meV in the second (16 after its first step), and that gain is counted. One that runs out of steps may have up to 50 meV left. The size correction (after Kumagai and Oba) uses a static permittivity of 7.8 to 8.1 by axis. Of the structures in PBEsol, 144 began from random places, at charges of +4, +3, +2, +1, 0 and −1, and 17 of these came to no usable end. An earlier best structure at each such charge was also relaxed further in PBEsol, towards a tolerance of 0.2 meV. Where PBEsol left other forms near the best there, the lowest few were relaxed in r²SCAN+rVV10 too. Last, 22 in PBEsol began from the best structure of a nearby charge. That stage found no clearly lower state that is counted. Since the first supercell's size can decide between close structures, two more of them, at charges of +3 and −1, were relaxed in r²SCAN+rVV10 in a larger one too. So was one that came of relaxing a winner's structure at a nearby charge in the first supercell, at a charge of +1. For the charge −1 such a structure lies 0.17 eV (6% of HSE06's gap) below the earlier choice there, and 0.07 eV above it in the first supercell. It takes that one's place in both cells. A structure that was replaced didn't go on to the hybrids, in which it could be the lower.", "At a charge of +5 and −3 at least one starting structure didn't settle, or moved atoms too far out for this cell, and is left out.", "Only its likeliest places and some random ones were calculated, so a lower one may have been missed.", "A guest that takes a host atom's site, and leaves that atom between the others, can count as this defect too, but the search often misses such forms. The values aren't compared with those of the two as separate defects, which may cost less.", "At a charge of +3 it has in effect taken one Mg's site in the first supercell, so the atom without a site is the host's.", "Only the nearest neighbours are listed, so longer bonds may be left out.", "Every value leaves out spin–orbit coupling, which in r²SCAN+rVV10 narrows the host's gap by 0.12 eV (5%).", "The host was relaxed with its symmetry kept. On a coarser k-mesh that both codes took, VASP's gap with the supercell's PAW files differs from our DFT code's in HSE06 by −0.015 eV (−0.5%), and in DD-RSH-CAM by −0.023 eV (−0.6%).", "DD-RSH-CAM's share of exact exchange comes from the electronic permittivity in r²SCAN, and wasn't made self-consistent. Fitted to the screening in the random-phase approximation on r²SCAN's bands, its inverse range is 1.19 Å⁻¹.", "The search can still miss a lower structure. In 91 settled defects of a random sample, twelve further random starting structures at each charge that they held lowered the least energy at some Fermi level by over 0.1 eV in 11, in r²SCAN's first supercell. The median of those falls was 0.4 eV (17% of the gap), and the largest 1.9 eV. Counting unstable charges too, 27 of 424 states fell by over 0.1 eV. This record's search had one more round than was tested there, and how often that still misses a structure wasn't measured.", "To scale any error here, 0.1 eV is 3.4% of this crystal's gap in HSE06. The tests and other runs of ours that the methods' notes cite mostly used earlier builds of the programs."], "on r²SCAN+rVV10": ["Aligned by the mean electrostatic potential, HSE06's valence-band top lies 0.35 eV below r²SCAN+rVV10's, and its conduction-band bottom 0.18 eV above r²SCAN+rVV10's, whose gap is 2.42 eV with the supercell's settings. Unless it is said below, a deep level stays put while those edges move, so its depth changes by that edge's shift.", "With r²SCAN+rVV10, VASP also relaxed the states that are stable or nearly so in a larger supercell, of 96 atoms whose images lie 14.2 Å apart, and corrected them likewise. That changed their energies by +0.01 eV at +3, +0.06 eV at +2, +0.03 eV at +1, −0.02 eV at 0 and −0.10 eV at −1. The results include those changes, while the structures and the relaxation that follows a capture are the first cell's. Any other charge takes the change of the nearest one that was repeated, or of that one's earlier structure where the larger cell chose another. Counting from the valence-band top, and with the structures that the larger cell chose, the first cell alone gave (+3/+1) at 0.35 eV; (+1/0) at 1.45 eV; (0/−1) at 1.79 eV.", "The level (+3/+1) takes more than one electron at once, but there the charge +2 lies 0.09 eV higher, so near that a negative U isn't shown.", "At a charge of −1, it has 1 Zn at 2.23 Å, 1 Se at 2.35 Å and 2 Mg at 2.52 Å, and one Se atom has moved 1.2 Å away from it. At a charge of 0, with one unpaired electron and 78% of the atoms' spin on one P and one Se, it has 1 Se at 2.23 Å, 1 Zn at 2.26 Å and 2 Mg at 2.63 to 2.68 Å, and one Se atom has moved 1.1 Å away from it. At a charge of +1, it has 1 Zn at 2.25 Å and 2 Se at 2.32 Å, and one Zn atom has moved 1.1 Å away from it. At a charge of +3, it has 3 Se at 2.29 to 2.46 Å, and one Mg atom has moved 2.7 Å away from it.", "At a charge of +1 the defect can capture an electron from the conduction-band bottom, which frees 1.54 eV. The atoms then rearrange, by 16.4 amu^½ Å in mass-weighted distance, and give 1.43 eV to phonons, so the emission peaks at 0.10 eV. Of that relaxation, 0.12 eV is the correction for the cell's size, mostly for the ions' polarisation beyond it. The motion and its forces are only those within the cell. An atom moves by 1.5 Å or more, even to the nearest copy of the final structure. Any error in HSE06's gap passes into these energies. One pair of parabolas doesn't describe so long a move, so the phonons' energy, the Huang–Rhys factor and the barrier can't be trusted. By these energies so much of what the capture frees goes to phonons that it would hardly give light, so its peak and width are only for information. In our tests of an earlier version of this method in GaN, emission peaks were 0.15 to 0.9 eV too low, or 4 to 26% of its gap.", "With the Fermi level at the valence-band top, the formation energy is 8.52 eV at a charge of −2 and 11.87 eV at −3. By these runs those charges are never stable, and in a larger cell the defect may not keep them.", "The size correction reaches 5.8 eV in the first supercell, so the energy at a charge of +5, +4 and +3 is less sure. HSE06 often makes so wide a gap too narrow, by a few tenths of an eV or, in the widest, by over 2 eV, so levels may lie further from one edge or both than is given, and one just inside the true gap may be missed. The edges' error also passes into the formation energies of charged states, and of those with a shallow or localised carrier.", "The chemical potentials rest on energies at 0 K in r²SCAN+rVV10, by our DFT code, of the elements, the host and any competing phases, each relaxed within its symmetry and searched for lower magnetic states in small cells. Those phases were picked from lists of known and predicted crystals by earlier calculations and learned potentials' estimates, so one may have been missed. Unmeasured cells that seem to be only the host with a little of the guest weren't counted."], "on HSE06": ["Our DFT code then relaxed the perfect cell and nine of the defect's structures in HSE06, on the same lattice but without dispersion forces. The perfect cell's atoms moved by up to 0.01 Å, which gained 0.00 eV, and the defect's structures were given the same moves beforehand. The valence-band top and the gap of 2.94 eV are HSE06's by our DFT code for the crystal's own cell, whose atoms were relaxed likewise, but on a k-mesh and with its symmetry kept. That hardly changed the gap.", "At each structure's end our DFT code searched for a lower electronic state, with the net spin free. The atoms were held in that search, so it can miss a state that is lower only once they have moved. For the states that count it found none more than 0.03 eV lower.", "With r²SCAN+rVV10, VASP also relaxed the states that are stable or nearly so in a larger supercell, of 96 atoms whose images lie 14.2 Å apart, and corrected them likewise. That changed their energies by +0.01 eV at +3, +0.06 eV at +2, +0.03 eV at +1, −0.02 eV at 0 and −0.10 eV at −1. HSE06 wasn't run in that cell, and its energies at those charges are given the same changes. Any other charge takes the change of the nearest one that was repeated, or of that one's earlier structure where the larger cell chose another.", "As the Fermi level rises through the gap, the defect's charge goes from +3 to +1, then 0, then −1. (+3/+1) lies 0.42 eV above the valence-band top and 2.52 eV below the conduction-band bottom. It takes more than one electron at once (negative U), and there the charge +2 lies 0.15 eV higher. (+1/0) lies 1.54 eV above the valence-band top and 1.40 eV below the conduction-band bottom. (0/−1) lies 1.69 eV above the valence-band top and 1.25 eV below the conduction-band bottom.", "Counting from the valence-band top, the study from r²SCAN+rVV10's energies, in the same gap, has (+3/+1) at 0.35 eV; (+1/0) at 1.41 eV; (0/−1) at 1.71 eV.", "At a charge of −1, it has 1 Zn at 2.25 Å, 1 Se at 2.34 Å and 2 Mg at 2.51 Å, and one Se atom has moved 1.2 Å away from it. At a charge of 0, with one unpaired electron and 71% of the atoms' spin on one P and one Se, it has 1 Se at 2.22 Å, 1 Zn at 2.29 Å and 2 Mg at 2.64 to 2.68 Å, and one Se atom has moved 1.1 Å away from it. At a charge of +1, it has 1 Zn at 2.27 Å, 2 Se at 2.31 Å and 1 Mg at 2.94 Å, and one Zn atom has moved 1.1 Å away from it. At a charge of +3, it has 3 Se at 2.27 to 2.37 Å, and one Mg atom has moved 2.7 Å away from it.", "The defect's own relaxation in HSE06 gained 0.02 eV at +5, 0.02 eV at +4, 0.03 eV at +3, 0.01 eV at +2, 0.01 eV at +1, 0.01 eV at 0, 0.01 eV at −1, 0.01 eV at −2 and 0.01 eV at −3.", "At a charge of 0 the defect can capture a hole from the valence-band top, which frees 1.54 eV. The atoms then rearrange, by 16.8 amu^½ Å in mass-weighted distance, and give 1.45 eV to phonons, so the emission peaks at 0.09 eV. Of that relaxation, 0.11 eV is the correction for the cell's size, mostly for the ions' polarisation beyond it. The motion and its forces are only those within the cell. An atom moves by 1.5 Å or more, even to the nearest copy of the final structure. Any error in HSE06's gap passes into these energies. So this capture's relaxation probably includes a step from one well to another, which one pair of parabolas doesn't describe, and no phonon energy, Huang–Rhys factor, barrier or width is given. By these energies so much of what the capture frees goes to phonons that it would hardly give light, so its peak is only for information. This hybrid's light, as it's calculated here, wasn't checked against measurement.", "The charge 0 is stable by only 0.07 eV, which is within this method's error, so it may not be stable at all. HSE06 often makes so wide a gap too narrow, by a few tenths of an eV or, in the widest, by over 2 eV, so levels may lie further from one edge or both than is given, and one just inside the true gap may be missed."], "on DD-RSH-CAM": ["Our DFT code then relaxed the perfect cell and nine of the defect's structures in DD-RSH-CAM, on the same lattice but without dispersion forces. The perfect cell's atoms moved by up to 0.02 Å, which gained 0.04 eV, and the defect's structures were given the same moves beforehand. The valence-band top and the gap of 3.75 eV are DD-RSH-CAM's by our DFT code for the crystal's own cell, whose atoms were relaxed likewise, but on a k-mesh and with its symmetry kept. That widened the gap by 0.01 eV. DD-RSH-CAM's share of exact exchange falls from 100% at short range to 19% at long range, which is the inverse of the crystal's electronic permittivity, and is half way between at 0.4 Å.", "At each structure's end our DFT code searched for a lower electronic state, with the net spin free. The atoms were held in that search, so it can miss a state that is lower only once they have moved. For the states that count it found none more than 0.03 eV lower.", "With r²SCAN+rVV10, VASP also relaxed the states that are stable or nearly so in a larger supercell, of 96 atoms whose images lie 14.2 Å apart, and corrected them likewise. That changed their energies by +0.01 eV at +3, +0.06 eV at +2, +0.03 eV at +1, −0.02 eV at 0 and −0.10 eV at −1. DD-RSH-CAM wasn't run in that cell, and its energies at those charges are given the same changes. Any other charge takes the change of the nearest one that was repeated, or of that one's earlier structure where the larger cell chose another.", "As the Fermi level rises through the gap, the defect's charge goes from +3 to +1, then 0, then −1. (+3/+1) lies 0.86 eV above the valence-band top and 2.89 eV below the conduction-band bottom. It takes more than one electron at once, but there the charge +2 lies 0.10 eV higher, so near that a negative U isn't shown. (+1/0) lies 1.97 eV above the valence-band top and 1.78 eV below the conduction-band bottom. (0/−1) lies 2.14 eV above the valence-band top and 1.62 eV below the conduction-band bottom.", "Counting from the valence-band top, the study from r²SCAN+rVV10's energies, in HSE06's gap of 2.9 eV, has (+3/+1) at 0.35 eV; (+1/0) at 1.41 eV; (0/−1) at 1.71 eV. That puts (+3/+1) 2.59 eV, (+1/0) 1.54 eV and (0/−1) 1.23 eV below HSE06's conduction-band bottom.", "At a charge of −1, it has 1 Zn at 2.27 Å, 1 Se at 2.32 Å and 2 Mg at 2.51 Å, and one Se atom has moved 1.2 Å away from it. At a charge of 0, with one unpaired electron and 73% of the atoms' spin on one P and one Se, it has 1 Se at 2.21 Å, 1 Zn at 2.31 Å and 2 Mg at 2.64 to 2.68 Å, and one Se atom has moved 1.1 Å away from it. At a charge of +1, it has 2 Se at 2.30 Å and 1 Zn at 2.30 Å, and one Zn atom has moved 1.1 Å away from it. At a charge of +3, it has 3 Se at 2.27 to 2.37 Å, and one Mg atom has moved 2.7 Å away from it.", "At a charge of +5 it can rearrange, but the best such structure that was found misses being stable by 0.18 eV where it comes nearest: it has 4 Se at 2.22 Å, and one Mg atom has moved 2.9 Å away from it.", "The defect's own relaxation in DD-RSH-CAM gained 0.03 eV at +5, 0.03 eV at +4, 0.05 eV at +3, 0.02 eV at +2, 0.03 eV at +1, 0.02 eV at 0, 0.02 eV at −1, 0.01 eV at −2 and 0.02 eV at −3.", "At a charge of 0 the defect can capture a hole from the valence-band top, which frees 1.97 eV. The atoms then rearrange, by 16.9 amu^½ Å in mass-weighted distance, and give 1.54 eV to phonons, so the emission peaks at 0.43 eV. Of that relaxation, 0.12 eV is the correction for the cell's size, mostly for the ions' polarisation beyond it. The motion and its forces are only those within the cell. An atom moves by 1.5 Å or more, even to the nearest copy of the final structure. Any error in DD-RSH-CAM's gap passes into these energies. So this capture's relaxation probably includes a step from one well to another, which one pair of parabolas doesn't describe, and no phonon energy, Huang–Rhys factor, barrier or width is given. By these energies so much of what the capture frees goes to phonons that it would hardly give light, so its peak is only for information. This hybrid's light, as it's calculated here, wasn't checked against measurement.", "The charge 0 is stable by only 0.09 eV, which is within this method's error, so it may not be stable at all."]}, "run_times": ["HSE06 single point, with a search for lower states, in our DFT code, 2 runs (48 to 49 atoms): 129 to 148 s each on 8 vCPUs (AMD EPYC).", "HSE06 relaxation, with a search for lower states, in our DFT code, 10 runs (48 to 49 atoms): 86 to 680 s each on 8 vCPUs (AMD EPYC, Intel Xeon).", "HSE06 band edges of the host in our DFT code (4 atoms): 5 s on 16 vCPUs (AMD EPYC).", "HSE06 relaxation of the host's own cell in our DFT code (4 atoms): 27 s on 8 vCPUs (Intel Xeon).", "HSE06 band edges of the host in our DFT code (4 atoms): 19 s on 8 vCPUs (Intel Xeon).", "DD-RSH-CAM single point, with a search for lower states, in our DFT code, 2 runs (48 to 49 atoms): 121 to 221 s each on 8 vCPUs (AMD EPYC).", "DD-RSH-CAM relaxation, with a search for lower states, in our DFT code, 10 runs (48 to 49 atoms): 173 to 833 s each on 8 vCPUs (AMD EPYC, Intel Xeon).", "DD-RSH-CAM band edges of the host in our DFT code (4 atoms): 6 s on 16 vCPUs (AMD EPYC).", "DD-RSH-CAM relaxation of the host's own cell in our DFT code (4 atoms): 16 s on 8 vCPUs (Intel Xeon).", "DD-RSH-CAM band edges of the host in our DFT code (4 atoms): 14 s on 8 vCPUs (Intel Xeon).", "HSE06 single point of a reference in our DFT code (4 atoms): 9 s on 8 vCPUs (AMD EPYC).", "r²SCAN+rVV10 single point, with a search for lower states, in our DFT code, 5 runs (48 to 49 atoms): 38 to 180 s each on 8 vCPUs (AMD EPYC, Intel Xeon).", "r²SCAN+rVV10 single point of a reference in our DFT code (4 atoms): 10 s on 8 vCPUs (Intel Xeon).", "G₀W₀ of the host in our DFT code (4 atoms): 22 s on 16 vCPUs (Intel Xeon).", "G₀W₀ of a doped supercell in our DFT code, 3 runs (49 atoms): 105 to 167 s each on 16 vCPUs (AMD EPYC, Intel Xeon)."]}